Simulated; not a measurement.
{"formula": "SrAlSnH", "space_group": "P3m1", "property": "band gap", "method": {"name": "HSE06, without phonons or spin–orbit coupling, but for the values that name the coupling", "program": "our DFT code", "known_error": "In our tests on 150 semiconductors to which it gave 1 to 4 eV, HSE06 missed the measured gap by 0.3 eV on average, and was up to about 1 eV too narrow in ionic ones."}, "notes": ["The change that spin–orbit coupling makes to the gap is from HSE06 made self-consistent with it.", "In our tests on 16 gaps under 4 eV, HSE06 with the coupling was 0.2 eV narrower than measured on average, and it can be 1 eV narrower in an ionic crystal."], "structure": {"cell": {"a": 4.495, "c": 5.127}, "sites": [["Sr", "1a", 0, 0, 0], ["Al", "1b", "1/3", "2/3", 0.4265], ["Sn", "1c", "2/3", "1/3", 0.5538], ["H", "1b", "1/3", "2/3", 0.0913]], "relaxed_in": "r²SCAN", "starting_structure": "a calculated one, made by putting other elements into a structure from the Materials Project or the Crystallography Open Database and relaxing it with the learned potential PET-OMat"}, "values": {"band_gap_eV": 1.02, "gap_type": "indirect", "valence_top_at": "A", "conduction_bottom_at": "M", "least_direct_gap_eV": 1.67, "least_direct_gap_at": "M", "band_gap_with_spin_orbit_eV": 0.87, "least_direct_gap_with_spin_orbit_eV": 1.66}, "ground_state": {"method": "r²SCAN", "program": "our DFT code", "energy_above_hull_meV_per_atom": 0, "band_gap_eV": 0.87, "band_gap_with_spin_orbit_eV": 0.73, "magnetic_order": "none"}, "repeats": [{"of": "relaxation and ground state", "report": ["VASP relaxed SrAlSnH again in r²SCAN, from our DFT code's structure but with its own starting spins, with VASP's own PAW files and energies of the elements. Our DFT code's values are in brackets.", "It has space group P3m1, with a = 4.492 Å (4.495 Å), c = 5.132 Å (5.127 Å), and no atom shifted by more than 0.003 Å within the cell.", "Formation energy: −0.545 eV per atom (−0.545).", "Volume: 22.42 Å³ per atom (22.43).", "Gap in HSE06: 1.01 eV (1.02).", "Gap in r²SCAN: 0.86 eV (0.87).", "For the gap, VASP ran HSE06 on a coarse k-mesh. Its gap is corrected by the change in our DFT code's from that mesh to the ground state's, which is under 0.01 eV."], "run_times": {"this_calculation": ["The learned potential PET-OMat, finite-difference Hessian to precondition DFT's relaxation, 2 runs (4 atoms): 10 s each on 4 vCPUs (AMD EPYC).", "Our DFT code, HSE06 single point with band energies (4 atoms, 36 k-points, bands at 2 k-points): 5 s on 16 vCPUs (AMD EPYC)."]}}], "run_times": {"this_property": ["Our DFT code, HSE06 single point with band energies (4 atoms, 180 k-points, bands at 1 k-point): 10 s on 16 vCPUs (Intel Xeon).", "Our DFT code, HSE06 single point (4 atoms, 4×4×4 k-mesh): 8 s on 16 vCPUs (Intel Xeon).", "Our DFT code, HSE06+SOC single point (4 atoms, 4×4×4 k-mesh): 10 s on 16 vCPUs (AMD EPYC).", "Together these used 7.5 vCPU-minutes."]}}